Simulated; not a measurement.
{"formula": "ZrRhAs", "space_group": "Pnma", "property": "orbital make-up of the electronic states", "method": {"name": "r²SCAN, with Löwdin's projections of the states", "program": "our DFT code", "known_error": "In our tests on 61 crystals, our DFT code and VASP agreed within 0.05 eV on a centre and 1 point on a share nine times in ten, but another choice of orbitals often changes a share by 10 to 60% of itself, and typically moves a centre by 0.1 eV, or by 0.3 for an early metal's d and 0.7 for a metal's p."}, "notes": ["Our DFT code projects the states on free atoms' orbitals, made orthogonal by Löwdin's method, and our own script averages over energy, so counts and shares are approximate.", "A shell's centre is the mean energy of the middle 80% of its filled states, over all its element's atoms, and its marks are the means around their 10% and 90% points. Its count includes its share of the bonds, so a formally empty shell has one too.", "Energies are from the Fermi level, and states are counted down to −12 eV, or −17 for Zr 4d, As 4s and As 4p. A shell may have gaps between its marks, so its centre is a mean and needn't be a level. Weight in a distant band can pull a mark far out, and the centre too.", "Densities of states are of both spins, and are converged to about 5%, except beside narrow peaks and in dips. Those at the Fermi level are averaged over about 0.1 eV, so beside a steep edge they take in its tail.", "The rest of the states lies in shells that aren't named, such as most elements' outer s, or in no orbital, as between the atoms. Most metals' empty p shells aren't projected on, so their neighbours' counts and shares take in part of that weight."], "caution": "The crystal's structure or ground state is in some doubt; see the notes after the results.", "structure": {"cell": {"a": 6.652, "b": 3.927, "c": 7.583}, "sites": [["Zr", "4c", 0.0278, 0.25, 0.185], ["Rh", "4c", 0.1413, 0.25, 0.5635], ["As", "4c", 0.2561, 0.25, 0.8793]], "relaxed_in": "r²SCAN", "starting_structure": "a calculated one from the Open Quantum Materials Database"}, "values": {"filled_shells": {"Zr 4d": {"electrons_per_atom": 3.1, "centre_eV": -2.78, "lower_mark_eV": -7.3, "upper_mark_eV": -0.5}, "Rh 4d": {"electrons_per_atom": 8.3, "centre_eV": -2.89, "lower_mark_eV": -5.3, "upper_mark_eV": -1.0}, "As 4s": {"electrons_per_atom": 1.5, "centre_eV": -12.43, "lower_mark_eV": -12.9, "upper_mark_eV": -9.6}, "As 4p": {"electrons_per_atom": 3.6, "centre_eV": -4.71, "lower_mark_eV": -6.4, "upper_mark_eV": -1.6}}, "states_at_the_fermi_level_per_eV_per_atom": 0.073, "mean_states_per_eV_per_atom_in_ranges_from_the_fermi_level": {"−1.5 to 0 eV": 0.62, "−0.3 to 0 eV": 0.43, "0 to 0.3 eV": 0.055, "0 to 1.5 eV": 0.46}, "shares_at_the_fermi_level_percent": {"Rh 4d": 44, "Zr 4d": 41, "As 4p": 11, "the rest": 4}, "states_at_the_fermi_level_per_eV_per_atom_of_its_element": {"Zr 4d": 0.091, "Rh 4d": 0.096, "As 4s": 0.001, "As 4p": 0.024}}, "ground_state": {"method": "r²SCAN", "program": "our DFT code", "energy_above_hull_meV_per_atom": 0, "magnetic_order": "none"}, "notes_on_the_results": {"notes": ["Within 1.5 eV of the Fermi level the density of states, per eV and atom and averaged over about 0.1 eV, is highest (0.83) at the lower end of that range. Within 1.5 eV of the Fermi level it is lowest (0.045) at +0.10 eV.", "The remaining notes are on the crystal's structure and ground state.", "The ground state's bands, in r²SCAN, touch or overlap only slightly, and that functional can close a real gap."]}, "run_times": {"this_property": ["Our DFT code, r²SCAN single point with density of states (12 atoms, 270 k-points, 1,530-point k-mesh for the density of states): 35 s on 16 vCPUs (AMD EPYC)."]}}